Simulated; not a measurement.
{"formula": "La6MoO12", "space_group": "R-3", "property": "spin–orbit splittings at the band edges", "method": {"name": "r²SCAN with spin–orbit coupling", "program": "dft", "known_error": "In our tests on 11 semiconductors with no atom heavier than tellurium, r²SCAN's split-off energies were typically 5% under the measured ones (in Carrier and Wei, arXiv:cond-mat/0403409), while its gaps are usually too narrow, and its spin splittings have had only one test against measurement (Sakano et al., arXiv:1205.3005)."}, "notes": ["The bands, and so the gap, were made self-consistent with spin–orbit coupling, with no atom moved.", "The crystal has an inversion, which with time reversal keeps every level twofold, so no band's spins are split.", "Coordinates of k are in the reciprocal axes of the conventional cell.", "The remaining notes are on the crystal's structure and ground state.", "The gap in r²SCAN is typically 20 to 30% too narrow, by our tests."], "structure": {"cell": {"a": 10.295, "c": 9.936}, "sites": [["La", "18f", 0.0481, 0.2565, 0.6487], ["Mo", "3a", 0, 0, 0], ["O", "18f", 0.0374, 0.2276, 0.4045], ["O", "18f", 0.0404, 0.1754, 0.8939]], "relaxed_in": "r²SCAN", "starting_structure": "a calculated one from the Alexandria database"}, "values": {"r²SCAN_gap_without_the_coupling_eV": 2.78, "r²SCAN_gap_with_the_coupling_eV": 2.75, "valence_top_at": "near k = (0.5, −0.42, 0.07)", "conduction_bottom_at": "zone-boundary point k = (0.5, 0.5, 0)", "valence_spin_splitting_meV": 0, "valence_spin_splitting_coefficient_α_eV_Å": 0, "conduction_spin_splitting_meV": 0, "conduction_spin_splitting_coefficient_α_eV_Å": 0}, "ground_state": {"method": "r²SCAN", "program": "dft", "energy_above_hull_meV_per_atom": 8, "magnetic_order": "none"}, "notes_on_the_results": {"notes": ["Without the coupling, the conduction edge at the zone-boundary point k = (0.5, 0.5, 0) has three levels within 248 meV. With it, the second pair of levels there lies 139 meV higher than the first, and the third 286 meV higher. The closest fit to one threefold level has a split-off energy of 120 meV, with the reverse of the coupling's sign in p orbitals. That doesn't count as a value, since they may be unrelated f levels of La.", "Without the coupling, the valence edge isn't a threefold level that lies clear of the other bands, so it gets no split-off energy."]}, "run_times": {"this_property": ["r²SCAN+SOC single point with band energies (19 atoms, 54 k-points, with a search for the band edges): 4.9 min on 16 vCPUs (AMD EPYC)."]}}